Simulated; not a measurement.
{"formula": "LaYPtGa", "space_group": "Amm2", "property": "orbital make-up of the electronic states", "method": {"name": "r²SCAN, with Löwdin's projections of the states", "program": "our DFT code", "known_error": "In our tests on 61 crystals, our DFT code and VASP agreed within 0.05 eV on a centre and 1 point on a share nine times in ten, but another choice of orbitals often changes a share by 10 to 60% of itself, and typically moves a centre by 0.1 eV, or by 0.3 for an early metal's d and 0.7 for a metal's p."}, "notes": ["Our DFT code projects the states on free atoms' orbitals, made orthogonal by Löwdin's method, and our own script averages over energy, so counts and shares are approximate.", "A shell's centre is the mean energy of the middle 80% of its filled states, over all its element's atoms, and its marks are the means around their 10% and 90% points. Its count includes its share of the bonds, so a formally empty shell has one too.", "Energies are from the Fermi level, and states are counted down to −12 eV, or −17 for La 5d, Y 4d, Ga 4s and Ga 4p. A shell may have gaps between its marks, so its centre is a mean and needn't be a level. Weight in a distant band can pull a mark far out, and the centre too.", "Densities of states are of both spins, and are converged to about 5%, except beside narrow peaks and in dips. Those at the Fermi level are averaged over about 0.1 eV, so beside a steep edge they take in its tail.", "The rest of the states lies in shells that aren't named, such as most elements' outer s, or in no orbital, as between the atoms. Most metals' empty p shells aren't projected on, so their neighbours' counts and shares take in part of that weight.", "The d shells of La and Y are wide enough to take in part of the neighbours' states, so their weight in the filled states and at the Fermi level can be too high.", "The f shell of La is empty in the free atom, so its count is mixed in from other states, and its weight in the filled states and at the Fermi level depends much on the projection.", "These states are calculated without spin–orbit coupling, which would split Pt 5d."], "structure": {"cell": {"a": 4.454, "b": 4.314, "c": 10.368}, "sites": [["La", "2a", 0, 0, 0], ["Y", "2b", 0.5, 0, 0.2825], ["Pt", "2a", 0, 0, 0.7208], ["Ga", "2b", 0.5, 0, 0.5811]], "relaxed_in": "r²SCAN", "starting_structure": "a calculated one from the Alexandria database"}, "values": {"filled_shells": {"La 5d": {"electrons_per_atom": 2.2, "centre_eV": -2.13, "lower_mark_eV": -5.3, "upper_mark_eV": -0.3}, "La 4f": {"electrons_per_atom": 0.2, "centre_eV": -1.86, "lower_mark_eV": -4.1, "upper_mark_eV": -0.2}, "Y 4d": {"electrons_per_atom": 1.8, "centre_eV": -2.02, "lower_mark_eV": -5.3, "upper_mark_eV": -0.3}, "Pt 5d": {"electrons_per_atom": 8.9, "centre_eV": -3.5, "lower_mark_eV": -4.1, "upper_mark_eV": -2.6}, "Ga 4s": {"electrons_per_atom": 1.2, "centre_eV": -6.43, "lower_mark_eV": -7.4, "upper_mark_eV": -2.6}, "Ga 4p": {"electrons_per_atom": 2.4, "centre_eV": -1.96, "lower_mark_eV": -4.4, "upper_mark_eV": -0.3}}, "states_at_the_fermi_level_per_eV_per_atom": 0.63, "mean_states_per_eV_per_atom_in_ranges_from_the_fermi_level": {"−1.5 to 0 eV": 0.69, "−0.3 to 0 eV": 0.71, "0 to 0.3 eV": 0.77, "0 to 1.5 eV": 0.93}, "shares_at_the_fermi_level_percent": {"La 5d": 32, "Y 4d": 26, "Ga 4p": 22, "Pt 5d": 7, "La 4f": 3, "the rest": 10}, "states_at_the_fermi_level_per_eV_per_atom_of_its_element": {"La 5d": 0.8, "La 4f": 0.083, "Y 4d": 0.64, "Pt 5d": 0.18, "Ga 4s": 0.012, "Ga 4p": 0.55}}, "ground_state": {"method": "r²SCAN", "program": "our DFT code", "energy_above_hull_meV_per_atom": 74, "magnetic_order": "none"}, "notes_on_the_results": {"notes": ["Within 1.5 eV of the Fermi level the density of states, per eV and atom and averaged over about 0.1 eV, is highest (1.19) at +1.25 eV. Within 1.5 eV of the Fermi level it is lowest (0.44) at the lower end of that range."]}, "run_times": {"this_property": ["Our DFT code, r²SCAN single point with density of states (4 atoms, 648 k-points, 4,335-point k-mesh for the density of states): 24 s on 16 vCPUs (AMD EPYC)."]}}